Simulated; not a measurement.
{"material": "amorphous Hf₇₀Al₂₅Si₅ oxynitride with 50% N", "nominal_atomic_percent": {"Al": 10.0, "Hf": 28.0, "N": 30.0, "O": 30.0, "Si": 2.0}, "how_its_cells_were_made": "The learned potential PET-MAD-S 1.6 cooled 6 melts of about 100 atoms (starting temperature 4400 to 4500 K) at 97 to 99 K/ps, with its pressure corrected to DFT's, to 45% of their starting temperature, and then to 300 K in a few ps. VASP, in r²SCAN+rVV10 without spin, then relaxed each glass's atoms and volume at 0 K. Springs kept the hot anions from pairing. So fast a quench leaves more disorder than a real glass has, and the composition may really crystallise or unmix.", "cell": "Number 4 of 6. One cell's values scatter about the glass's.", "atoms_in_the_cell": {"Al": 10, "Hf": 28, "N": 30, "O": 30, "Si": 2}, "structure": {"method": "A learned potential's quench, last relaxed in r²SCAN+rVV10 by our DFT code.", "cubic_cell_side_angstrom": 10.714, "positions_angstrom": {"Al": [[0.32, 9.53, 4.88], [2.33, 0.06, 3.52], [6.15, 0.59, 1.1], [7.83, 2.58, 2.59], [4.99, 8.5, 9.07], [7.88, 8.01, 5.29], [3.77, 2.12, 1.54], [10.71, 7.2, 6.82], [0.96, 2.03, 1.16], [1.57, 7.68, 2.32]], "Hf": [[7.6, 8.98, 0.28], [9.4, 7.24, 2.85], [4.99, 2.6, 4.33], [1.66, 4.07, 6.18], [10.35, 7.04, 10.02], [7.28, 6.69, 8.0], [4.71, 6.46, 0.44], [8.9, 9.48, 7.91], [10.05, 4.42, 2.28], [4.64, 5.67, 6.4], [5.33, 10.14, 3.52], [0.28, 10.0, 1.39], [8.81, 1.86, 10.03], [0.23, 1.89, 4.38], [1.75, 3.71, 9.8], [0.08, 1.4, 7.71], [2.32, 4.82, 2.93], [5.23, 8.86, 6.28], [3.34, 1.23, 6.67], [2.65, 6.52, 8.76], [8.32, 10.29, 3.59], [7.37, 5.23, 4.78], [1.94, 9.26, 7.23], [7.88, 4.98, 10.68], [5.25, 3.65, 9.5], [9.62, 4.31, 7.63], [6.39, 0.44, 8.64], [3.11, 0.27, 9.85]], "N": [[6.35, 6.88, 6.0], [9.17, 8.74, 9.74], [6.94, 9.57, 4.86], [4.08, 3.67, 2.54], [5.94, 4.73, 0.62], [2.54, 2.02, 0.12], [3.4, 5.77, 4.58], [0.33, 5.43, 6.83], [10.43, 2.91, 9.15], [6.71, 3.83, 3.25], [1.85, 0.3, 5.39], [3.93, 10.08, 7.44], [4.11, 7.51, 7.51], [6.32, 7.34, 10.07], [8.58, 0.88, 8.18], [6.66, 9.2, 7.95], [1.08, 3.88, 1.31], [4.34, 8.51, 4.25], [8.84, 5.75, 9.04], [8.88, 7.67, 6.86], [0.98, 7.81, 8.41], [1.05, 1.05, 2.64], [3.94, 0.85, 2.88], [3.6, 4.95, 10.08], [8.9, 9.17, 1.91], [7.38, 0.29, 10.5], [9.2, 6.01, 1.13], [6.98, 1.0, 2.77], [10.61, 2.77, 6.27], [1.24, 9.23, 3.17]], "O": [[3.16, 6.94, 2.15], [1.08, 8.14, 5.75], [3.61, 7.77, 10.07], [5.33, 6.18, 2.65], [2.09, 2.7, 7.79], [9.41, 2.67, 3.35], [3.34, 2.89, 5.4], [8.06, 4.79, 6.56], [5.04, 0.86, 5.38], [1.16, 3.79, 4.11], [7.62, 7.05, 3.75], [3.01, 5.03, 7.4], [10.3, 1.04, 0.5], [5.81, 5.1, 8.21], [8.6, 3.31, 1.08], [9.52, 8.54, 4.47], [5.67, 4.13, 5.52], [5.92, 9.56, 1.68], [0.7, 6.23, 2.9], [5.19, 1.93, 0.48], [9.84, 0.26, 4.64], [0.52, 7.92, 0.94], [4.85, 1.9, 8.39], [10.61, 10.08, 6.98], [4.97, 10.13, 9.91], [7.31, 3.21, 9.54], [9.27, 5.31, 3.91], [1.76, 0.32, 8.38], [1.02, 5.56, 9.75], [1.98, 10.01, 0.31]], "Si": [[4.11, 6.97, 3.63], [5.56, 4.52, 2.25]]}}, "density": {"method": "The volume that VASP's r²SCAN+rVV10 gave after the learned potential's quench.", "known_error": "It was 4% from the measured density (root mean square) in 45 oxide glasses and dense films.", "g_per_cm3": 8.4}, "thermal_conductivity": {"method": "Calculated by the harmonic theory of Allen and Feldman, in r²SCAN+rVV10 without spin, by our plane-wave PAW DFT code. That relaxed the cell's atoms again at its volume, to 0.003 eV/Å, and found its force constants by perturbation theory, at 500 eV and Γ. They were interpolated to 4×4×4 wavevectors, with the long-ranged forces of the Born charges. A mode's diffusivity sums its couplings to the others by the heat flux, and we gave that sum's delta function a Gaussian's standard deviation of 1.3 meV, which is four spacings of the lower half of the modes. The modes have Bose–Einstein statistics, and the structure is frozen at every temperature. Anharmonicity, the long free paths of sound waves, any electrons' heat and a film's interfaces are left out.", "known_error": "It usually reads low, and it failed its check on films. For about 55 bulk oxide glasses at room temperature, it gave a median 0.8 of the measured value, and 0.65 to 1.1 for eight in ten. About a quarter of those were measured as diffusivities, which we multiplied by our own heat capacities. For 19 oxide and nitride films the median was 0.8 too, but that range was 0.5 to 1.6, and it predicted the changes between one laboratory's films no better than assuming none. In–Zn and In–Ga–Zn oxides read 0.45 to 0.75, and no oxide of Hf or Zr could be checked. Other temperatures are nearly unchecked, and the cold values can be much lower still, as Si₃N₄'s was at 100 K.", "cautions": ["Some of these results are doubtful; see the notes after them."], "at_300_k_w_per_m_k": 0.794, "along_x_y_and_z_at_300_k_w_per_m_k": [0.787, 0.842, 0.754], "by_temperature_w_per_m_k": {"100 K": 0.375, "150 K": 0.518, "200 K": 0.636, "250 K": 0.727, "300 K": 0.794, "400 K": 0.882, "500 K": 0.932, "600 K": 0.962}, "notes_on_the_results": {"cautions": ["In this cell, some interpolated modes away from Γ are imaginary, and are left out."]}}, "dielectric_response": {"method": "Perturbation theory in r²SCAN+rVV10 by our DFT code, on a shifted 2×2×2 mesh, with the ions' part from the harmonic modes at Γ. One soft mode can dominate that part in a cell.", "known_error": "These weren't themselves checked against measurements. In 356 oxide cells both constants were a median 2% above those of a method in VASP, whose static constant erred by about 25% against measured oxides. That one was 1.6 to 1.8 times too high for five of nine films with much La or Zr, and only 0.4 to 0.6 of the four highest measured constants, those of Nb₂O₅, SrTa₂O₆, LaLuO₃ and a bismuth borate.", "electronic_dielectric_constant": 5.42, "static_dielectric_constant": 24.4, "mean_born_charges_e": {"Al": 2.84, "Hf": 4.86, "N": -3.11, "O": -2.59, "Si": 3.35}}, "run_times": ["r²SCAN+rVV10 relaxation, perturbation theory with a field and Allen–Feldman sums in our DFT code (100 atoms): 815 s on 16 vCPUs (AMD EPYC)."]}